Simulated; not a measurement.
{"formula": "BaMgBiF", "space_group": "P4/nmm", "property": "point defect", "of": {"defect": "O on F's site"}, "method": {"name": "HSE06 supercell at one k-point, with the atoms held where r²SCAN+rVV10 left them after a search in PBEsol, and corrected for its size", "program": "VASP 6.6.1, with our DFT code for the band gap and the permittivities, and pydefect 0.10.1 for the correction"}, "notes": ["Charges from +1 to −1 were calculated, in a supercell of 48 atoms whose images lie 10.4 Å apart. There, at one mean-value k-point, away from Γ, VASP relaxed eight defect structures with PBEsol, and then, with r²SCAN+rVV10, the best at each charge that the defect held. A relaxation stops, often at its first step in the second functional, once it is predicted to gain under 4 meV more in the first or 8 meV in the second, and that gain is counted. One that runs out of steps may have up to 50 meV left. The size correction (after Kumagai and Oba) uses a static permittivity of 14.4 to 15.7 by axis.", "Only the nearest neighbours are listed, so longer bonds may be left out.", "A shallow level's depth isn't the hybrid's own, since the model takes its mass and permittivity from the study in r²SCAN.", "The remaining notes are on the crystal's structure and ground state.", "Without spin–orbit coupling, the gap in r²SCAN+rVV10 of a compound of Pb, Bi or Po can be far wider than the real one, as it is in PbTe and Bi₂Te₃.", "With spin–orbit coupling a gap in r²SCAN+rVV10 is usually too narrow, so it needn't be nearer the real one than the gap without."], "caution": "Some of these results are doubtful; see the notes after them.", "structure": {"origin_choice": 2, "cell": {"a": 4.656, "c": 9.748}, "sites": [["Ba", "2c", 0.25, 0.25, 0.3655], ["Mg", "2a", 0.75, 0.25, 0], ["Bi", "2c", 0.25, 0.25, 0.8156], ["F", "2b", 0.75, 0.25, 0.5]], "relaxed_in": "r²SCAN+rVV10", "starting_structure": "a calculated one, made by putting other elements into a structure from the Materials Project or the Crystallography Open Database and relaxing it with the learned potential PET-OMat"}, "values": {"host_band_gap_eV": 1.5, "stable_charges": [0, -1], "transition_levels": [{"charges": "0/-1", "above_valence_band_eV": 0.05, "below_conduction_band_eV": 1.45, "kind": "shallow acceptor"}]}, "ground_state": {"method": "r²SCAN+rVV10", "program": "our DFT code", "energy_above_hull_meV_per_atom": 0, "magnetic_order": "none"}, "notes_on_the_results": {"notes": ["VASP then ran HSE06 on two of the defect's structures and on the perfect cell, with the atoms held. Those are the states that were stable in r²SCAN or might become so, and the hybrid hasn't tested any other charge. The valence-band top is the perfect cell's highest level, moved by r²SCAN's step from its k-point to the true top, and the gap of 1.5 eV is HSE06's by our DFT code. These values leave out spin–orbit coupling, which narrows the ground state's gap by 0.56 eV.", "As the Fermi level rises through the gap, the defect's charge goes from 0 to −1. (0/−1) is shallow: no deeper state of its hole was found, and a hydrogen-like model with a calculated band mass of 0.77 free-electron masses binds it by roughly 0.048 eV. No positive state was found to be stable in the gap.", "Counting from the valence-band top, the study from r²SCAN+rVV10's energies, in the same gap, has (0/−1) shallow, about 0.048 eV from the valence-band top by a hydrogen-like model.", "At a charge of −1, it has 4 Ba at 2.53 Å, where F had 4 Ba at 2.67 Å.", "In HSE06 some of the charge is in a band at a charge of 0, so that state is left out.", "These further numbers aren't settled. A state at a charge of 0 isn't counted, since some of the charge is in a band. If it is counted, then by HSE06's own states, at 0 and −1, (0/−1) lies 0.15 eV above the valence-band top. The energy of so spread a hole depends on the cell. At its one k-point, the perfect crystal's highest filled level lies 0.09 eV below the valence-band top, and the hole gains up to 0.10 eV by exchange with itself."], "on_the_method": {"known_error": "Only two deep acceptors' levels were checked, which were 0.06 and 0.13 eV deeper than measured."}}, "run_times": {"this_property": ["Our DFT code, r²SCAN single point, 2 runs (8 atoms): 9 s (75 k-points) and 16 s (192 k-points) on 4 vCPUs (AMD EPYC).", "Our DFT code, r²SCAN single point with band energies, 2 runs (8 atoms, 75 k-points): 7 s (bands at 3 k-points) and 25 s (bands at 58 k-points) on 4 vCPUs (AMD EPYC).", "Our DFT code, HSE06 single point (8 atoms, 64 k-points): 24 s on 16 vCPUs (AMD EPYC).", "Our DFT code, r²SCAN single point with band energies (8 atoms, 147 k-points, bands at 4 k-points): 11 s on 4 vCPUs (AMD EPYC).", "Our DFT code, r²SCAN DFPT Γ-point phonons, permittivity and Born charges with their ground state (8 atoms, 100 k-points, 500-point k-mesh for the density and further k-points of its own for the field's response): 59 s on 16 vCPUs (AMD EPYC).", "pydefect, finite-size charge corrections, 8 runs: 2 to 3 s each on 4 vCPUs, summing to 17 s.", "Its runs, timed or not, include those on the perfect crystal, and the semilocal search for the defect's structures."]}}